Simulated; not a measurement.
{"series": "X• + HCl → X–Cl + H (X is the site's own atom), at the dangling bond that H127 leaves in a stack of SiO₂ on Si(110), and in stacks of the same bonding, by the channel's share of Ge", "what_changes": "the channel's share of Ge", "about": "These values are gathered from the members' own records, and the series may have further members that aren't given here. A pair of members is compared in the methods that have both. The methods disagree on it if two put it in opposite orders, each by more than any stated margin, and it's otherwise too close to tell if one is within that margin. Signs are counted likewise. A percentage is null where the mean size is within the margin. Agreement between methods doesn't show that they're right.", "quantities": [{"quantity": "the reaction energy between the separated reactants and products, in eV", "methods_and_checks": ["Plane-wave PAW DFT, with waves that fade out about a cutoff of 510 eV and end at 561, the one k-point (¼, ¼, ¼) and 0.01 eV of Gaussian smearing. A learned potential proposed each route, and r²SCAN and HSE06 each relaxed its ends and its elastic band, unless a member's note says otherwise. The other hybrids are single points on HSE06's path, and the other functionals on r²SCAN's. Each member has its own lowest route, so the partner atoms can differ, as well as what the series changes. A route has a start and an end. Each is this route's own local minimum, with the reactants or the products side by side, and their lowest form can lie well under it. A site alone was relaxed once from the clean stack's structure, with no search for lower forms. Against 10 measured activation energies of H₂'s reaction with dangling bonds and of the H's loss, with zero-point terms, HSE06 was 0.35 eV off on average (16% of their size). That missed our marks, but beat predicting no change between like cases. The others' mean misses were: HISS 0.36 eV (17%), r²SCAN 0.39 eV (18%). At the Si and Ge of a channel, its barriers counted from H₂ in the gas were on average 0.33 eV too low (21%), and its energies to free an H atom 0.48 eV too high (18%). Some of the measured barriers count from H₂ dissolved in the oxide, which could move that first error by 0.1 eV (6%) either way. Those are all in Si, SiGe, SiC or SiO₂, and no other material's, passivant's or step's energy was checked."], "members": [{"member": "0%: a dangling bond on Si, backed by three O, with Si", "note": "In r²SCAN the start reacted as it relaxed, so it was relaxed again with Si126–Cl232 held apart, at about a learned potential's distance. It is no minimum, and energies that count from it depend on that distance. In r²SCAN the program warned that the band's barrier is doubtful. In r²SCAN no point of the path is higher than its start, which stands for the top. In r²SCAN the path from the start has to climb at least 0.28 eV out of a well past the top, which is more than its barrier. So no rate is given that way. In r²SCAN the path passes a well of at least 0.28 eV, so it is more than one step, and only one of its tops was climbed. In r²SCAN the path dips at least 0.09 eV under its end on that side of the top, so the barrier from that dip is higher. The hybrids' values are single points on r²SCAN's path.", "HSE06": -0.12, "HISS": -0.27, "LC-ωPBE": -0.2, "r²SCAN": -0.22, "r²SCAN+rVV10": -0.43, "RPBE": 0.53}, {"member": "25%: a dangling bond on Si, backed by three O, with Si₀.₇₅Ge₀.₂₅", "note": "In HSE06 and r²SCAN the program warned that an end may lie above its minimum, which would make the barrier from it too low. In HSE06 and r²SCAN the top still has the start's bonds unstretched. They change between other images, where a top of their own wasn't climbed, and could be higher.", "HSE06": -0.12, "HISS": -0.28, "LC-ωPBE": -0.21, "r²SCAN": -0.22, "r²SCAN+rVV10": -0.43, "RPBE": 0.53}], "agreement": {"margin": 0.05, "all methods": {"on_each_member's_sign": {"agree": 0, "disagree": 2}, "on_each_pair's_order": {"agree": 0, "disagree": 0, "too_close_to_tell": 1}}, "HISS against HSE06": {"on_each_member's_sign": {"agree": 2, "disagree": 0}, "on_each_pair's_order": {"agree": 0, "disagree": 0, "too_close_to_tell": 1}, "mean_difference": -0.155, "mean_absolute_difference_as_percent_of_the_mean_size": 129.2, "mean_absolute_difference_in_changes_between_members_as_percent_of_their_mean_size": null}, "LC-ωPBE against HSE06": {"on_each_member's_sign": {"agree": 2, "disagree": 0}, "on_each_pair's_order": {"agree": 0, "disagree": 0, "too_close_to_tell": 1}, "mean_difference": -0.085, "mean_absolute_difference_as_percent_of_the_mean_size": 70.8, "mean_absolute_difference_in_changes_between_members_as_percent_of_their_mean_size": null}, "r²SCAN against HSE06": {"on_each_member's_sign": {"agree": 2, "disagree": 0}, "on_each_pair's_order": {"agree": 0, "disagree": 0, "too_close_to_tell": 1}, "mean_difference": -0.1, "mean_absolute_difference_as_percent_of_the_mean_size": 83.3, "mean_absolute_difference_in_changes_between_members_as_percent_of_their_mean_size": null}, "r²SCAN+rVV10 against HSE06": {"on_each_member's_sign": {"agree": 2, "disagree": 0}, "on_each_pair's_order": {"agree": 0, "disagree": 0, "too_close_to_tell": 1}, "mean_difference": -0.31, "mean_absolute_difference_as_percent_of_the_mean_size": 258.3, "mean_absolute_difference_in_changes_between_members_as_percent_of_their_mean_size": null}, "RPBE against HSE06": {"on_each_member's_sign": {"agree": 0, "disagree": 2}, "on_each_pair's_order": {"agree": 0, "disagree": 0, "too_close_to_tell": 1}, "mean_difference": 0.65, "mean_absolute_difference_as_percent_of_the_mean_size": 541.7, "mean_absolute_difference_in_changes_between_members_as_percent_of_their_mean_size": null}}}]}